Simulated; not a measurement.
{"material": "amorphous C₆₉H₁₃Si₁₁O₇ at 2.649 g/cm³", "nominal_atomic_percent": {"C": 69.0, "H": 13.0, "O": 7.0, "Si": 11.0}, "how_its_cells_were_made": "Learned potentials (NEPs) cooled 6 melts of about 108 atoms (starting temperature 4000 K) at 35 to 140 K/ps, at the stated density. Of several coolings of each, the amorphous one of lowest energy was annealed by the learned potential PET-MAD. The amorphous ones were 5 from NEP89. VASP, in r²SCAN+rVV10 without spin, then relaxed each glass's atoms at 0 K. Springs hindered gas molecules from forming while it was hot, and O from bonding to C or H. The density is an input. So fast a quench leaves far more dangling bonds than a real film has, and the composition may really crystallise or unmix.", "remarks": ["Some of these results are doubtful; see the notes after them."], "cell": "Number 4 of 5. One cell's values scatter about the glass's.", "atoms_in_the_cell": {"C": 75, "H": 14, "O": 8, "Si": 12}, "structure": {"method": "A learned potential's quench, last relaxed in r²SCAN+rVV10 by our DFT code.", "cubic_cell_side_angstrom": 9.528, "positions_angstrom": {"C": [[2.87, 5.01, 1.22], [3.32, 7.62, 4.72], [6.23, 6.07, 7.4], [3.09, 5.06, 3.77], [4.3, 0.46, 4.28], [0.17, 7.54, 8.59], [4.71, 8.38, 0.13], [6.08, 6.32, 0.9], [8.33, 7.89, 1.12], [2.37, 4.79, 2.6], [1.93, 5.8, 0.38], [5.58, 7.01, 5.28], [1.21, 1.13, 4.82], [1.18, 4.13, 2.74], [3.52, 1.42, 7.65], [7.45, 0.78, 6.48], [3.18, 1.61, 0.69], [1.31, 6.99, 7.93], [1.89, 9.5, 5.26], [1.18, 8.68, 6.21], [6.78, 0.29, 1.26], [7.18, 2.02, 4.49], [1.52, 4.01, 5.19], [8.55, 3.34, 2.55], [5.3, 1.98, 5.96], [8.96, 8.56, 7.97], [3.19, 9.13, 4.83], [5.85, 3.38, 6.44], [4.72, 1.19, 7.03], [6.49, 2.6, 3.44], [5.73, 9.45, 4.82], [4.35, 1.37, 1.74], [4.14, 4.37, 8.35], [3.04, 5.55, 6.29], [5.63, 4.54, 5.49], [9.1, 5.04, 0.97], [6.02, 7.29, 8.0], [5.47, 3.98, 7.76], [0.83, 3.73, 4.01], [4.47, 5.55, 3.6], [4.26, 2.71, 2.45], [6.74, 3.31, 0.96], [7.23, 3.07, 2.31], [5.73, 8.31, 5.78], [4.38, 0.19, 2.73], [8.77, 0.55, 6.13], [3.1, 5.26, 7.66], [5.85, 5.87, 6.04], [8.51, 2.3, 4.66], [2.99, 7.06, 6.13], [0.59, 6.17, 1.02], [9.36, 7.22, 0.37], [9.47, 9.08, 6.77], [4.91, 0.25, 9.17], [2.18, 6.03, 8.56], [5.68, 8.39, 7.16], [5.18, 4.35, 4.22], [6.7, 4.82, 8.07], [7.04, 0.39, 7.72], [4.39, 1.98, 4.73], [6.03, 7.6, 9.49], [0.12, 3.84, 1.72], [4.6, 6.87, 4.29], [7.83, 9.13, 8.56], [8.98, 3.38, 3.9], [6.47, 1.16, 5.44], [5.56, 0.24, 7.81], [2.65, 4.8, 5.09], [9.41, 1.35, 5.17], [7.26, 8.64, 0.33], [5.61, 1.09, 0.72], [6.07, 2.41, 0.25], [3.65, 1.0, 8.96], [5.05, 2.9, 3.68], [1.74, 7.54, 6.74]], "H": [[8.63, 2.46, 0.11], [2.74, 2.04, 7.24], [3.41, 2.39, 4.96], [5.8, 2.69, 8.73], [4.51, 5.08, 9.09], [3.21, 2.81, 2.69], [2.46, 7.32, 4.02], [1.09, 3.77, 6.15], [4.54, 3.49, 1.74], [3.98, 7.9, 8.99], [0.53, 3.01, 1.13], [7.65, 0.94, 1.36], [1.68, 1.72, 4.06], [3.79, 7.46, 6.75]], "O": [[2.23, 8.61, 1.04], [0.86, 0.96, 8.96], [1.55, 3.35, 8.75], [9.0, 3.03, 7.36], [8.44, 5.12, 5.86], [0.52, 0.65, 2.03], [7.36, 5.98, 3.52], [8.07, 9.18, 3.57]], "Si": [[7.31, 4.96, 0.33], [9.26, 8.81, 2.56], [7.77, 3.93, 6.8], [7.02, 7.04, 2.32], [8.68, 5.36, 4.25], [4.43, 6.06, 1.76], [0.74, 6.74, 2.97], [6.37, 9.11, 3.04], [0.2, 2.45, 8.7], [3.75, 8.29, 1.73], [1.62, 0.57, 0.82], [2.97, 3.45, 0.07]]}}, "density": {"method": "It's an input.", "g_per_cm3": 2.65}, "pressure": {"method": "The static pressure at that density, in r²SCAN+rVV10 by our DFT code.", "known_error": "It was within 1.5 GPa of VASP's in 19 films. It depends on the quench, and isn't a prediction of a deposited film's stress.", "gpa": 7.5}, "thermal_conductivity": {"method": "Calculated by the harmonic theory of Allen and Feldman, in r²SCAN+rVV10 without spin, by our plane-wave PAW DFT code. That relaxed the cell's atoms again at its volume, to 0.003 eV/Å, and found its force constants by perturbation theory, at 500 eV and the k-point (¼, ¼, ¼). They were interpolated to 4×4×4 wavevectors. The long-ranged forces of the Born charges are left out in this cell, where the filled and empty levels at that k-point, which may be a defect's, lie within 0.5 eV, and the levels there are smeared by 0.05 eV. A mode's diffusivity sums its couplings to the others by the heat flux, and we gave that sum's delta function a Gaussian's standard deviation of 2.4 meV, which is four spacings of the lower half of the modes. The modes have Bose–Einstein statistics, and the structure is frozen at every temperature. Anharmonicity, the long free paths of sound waves, any electrons' heat and a film's interfaces are left out.", "known_error": "It failed its check, and can read far too low. For 17 films of silicon nitride, silicon and carbon at room temperature, it gave a median 0.7 of the measured value, and 0.4 to 1.0 for eight in ten. It told them apart no better than one constant does. Hydrogenated silicon came out at a third of the measured value, and a bulk diamond-like carbon at under a tenth. Three carbon films read 0.8 to 1.5 at room temperature, and 0.4 to 0.9 at 100 K.", "cautions": ["Some of these results are doubtful; see the notes after them."], "at_300_k_w_per_m_k": 1.33, "along_x_y_and_z_at_300_k_w_per_m_k": [1.26, 1.34, 1.38], "by_temperature_w_per_m_k": {"100 K": 0.397, "150 K": 0.679, "200 K": 0.933, "250 K": 1.15, "300 K": 1.33, "400 K": 1.59, "500 K": 1.77, "600 K": 1.89}, "notes_on_the_results": {"cautions": ["In this cell, halving or doubling the Gaussian changes the value at 100 K by 15%."]}}, "notes_on_the_results": {"remarks": ["1 of the 6 melts ended with crystallites or stacked layers, and is left out."]}, "run_times": ["r²SCAN+rVV10 relaxation, perturbation theory and Allen–Feldman sums in our DFT code (109 atoms): 390 s on 16 vCPUs (AMD EPYC)."]}